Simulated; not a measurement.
{"formula": "LaMoRuP2", "space_group": "I-4m2", "property": "relaxed structure and formation energy", "method": {"name": "r²SCAN", "program": "dft", "known_error": "On compounds other than oxides and halides in our tests, it missed measured formation enthalpies by 0.06 eV per atom and volumes by 1.6% on average. Its competing phases and elements may have used any of our builds. Put on one zero, their energies agreed within 0.13 meV per atom in nine of ten, but about one magnetic run in fifty ended in another state."}, "notes": ["A learned potential took the relaxation's first steps, and DFT finished it. No distortion of lower symmetry was looked for, except any that an order of spins or orbitals brings, so the crystal may be unstable against one.", "The hull is built from a list of measured and predicted phases of these elements, in the same method. Most of those were relaxed by a learned potential and then loosely by DFT, which in a few left the potential's cell as it was.", "In our tests the cohesive energies of 22 transition metals missed by 0.4 eV per atom on average, and a compound carries its elements' errors in proportion.", "The states at the Fermi level are averaged over about 0.1 eV.", "Our list of phases has no other structure of this formula, so none was compared."], "values": {"formation_energy_eV_per_atom": -0.962, "energy_above_hull_meV_per_atom": 123, "cohesive_energy_eV_per_atom": 5.49, "band_gap_eV": 0.0, "states_at_fermi_level_per_eV_per_atom": 0.65, "unenhanced_sommerfeld_coefficient_mJ_per_K2_per_mol_of_atoms": 1.53, "density_g_per_cm3": 7.27, "volume_Å3_per_atom": 18.18, "magnetic_order": "none", "dimensions_of_bonding": 3, "is_polar": false, "nearest_neighbours_Å": {"Mo–P": 2.36, "Ru–P": 2.36, "La–P": 3.32}, "neighbours": {"La": "8 P at 3.32 Å, 4 Mo at 3.34 Å and 4 Ru at 3.34 Å [2 more P at 3.70 Å]", "Mo": "4 P at 2.36 Å, 4 Ru at 2.95 Å and 4 La at 3.34 Å [MoP₄ tetrahedron, angles 102 to 125°]", "Ru": "4 P at 2.36 Å, 4 Mo at 2.95 Å and 4 La at 3.34 Å [RuP₄ tetrahedron, angles 102 to 125°]", "P": "2 Mo at 2.36 Å, 2 Ru at 2.36 Å and 4 La at 3.32 Å"}, "lowest_mixture_of_other_formulas": [{"formula": "LaRu2P2", "space_group": "I4/mmm", "share_of_atoms": 0.5, "formation_energy_eV_per_atom": -1.155, "structure_is_from": "the Materials Project"}, {"formula": "LaP", "space_group": "Fm-3m", "share_of_atoms": 0.2, "formation_energy_eV_per_atom": -1.823, "structure_is_from": "the Materials Project"}, {"formula": "Mo3P", "space_group": "I-42m", "share_of_atoms": 0.2, "formation_energy_eV_per_atom": -0.357, "structure_is_from": "the Materials Project"}, {"formula": "MoP", "space_group": "P-6m2", "share_of_atoms": 0.1, "formation_energy_eV_per_atom": -0.709, "structure_is_from": "the Materials Project"}], "energy_above_that_mixture_meV_per_atom": 123}, "structure": {"cell": {"a": 4.178, "c": 10.416}, "sites": [["La", "2a", 0, 0, 0], ["Mo", "2c", 0, 0.5, 0.25], ["Ru", "2d", 0, 0.5, 0.75], ["P", "4e", 0, 0, 0.3551]], "relaxed_in": "r²SCAN", "before_relaxation": {"source": "a calculated one from the Alexandria database", "space_group": "I-4m2", "cell": {"a": 4.2, "c": 10.271}, "sites": [["La", "2a", 0, 0, 0], ["Mo", "2c", 0, 0.5, 0.25], ["Ru", "2d", 0, 0.5, 0.75], ["P", "4e", 0, 0, 0.359]]}}, "notes_on_the_results": {"notes": ["Through its 8 P, La shares faces with 4 La, edges with 4 La, 4 Mo and 4 Ru, and corners with 8 Mo and 8 Ru. Through its 4 P, Mo shares edges with 4 La and 4 Ru, and corners with 8 La and 4 Mo (Mo–P–Mo 125°). Through its 4 P, Ru shares edges with 4 La and 4 Mo, and corners with 8 La and 4 Ru (Ru–P–Ru 125°).", "The formation energy is relative to double hcp La, bcc Mo, hcp Ru and black P (measured enthalpies usually start from red P or else from white P, which lies higher).", "No lower state came from starting with parallel or opposed spins."]}, "run_times": {"relaxation_and_ground_state": ["The learned potential PET-MAD, first guess at the structure, which DFT may not use (5 atoms): 11 s on 4 vCPUs (Intel Xeon).", "r²SCAN single point, 10 runs: from 7 s (5 atoms, 392 k-points, light settings) to 24 s (10 atoms, 200 k-points, spin-polarised, light settings) on 4 vCPUs (Intel Xeon), summing to 2.3 min.", "r²SCAN single point (10 atoms, 288 k-points, spin-polarised, light settings): 19 s on 16 vCPUs (Intel Xeon).", "r²SCAN relaxation (5 atoms, 400 k-points, 6 steps): 16 s on 4 vCPUs (Intel Xeon).", "r²SCAN single point with band energies (5 atoms, 512 k-points, bands at 210 k-points): 17 s on 4 vCPUs (Intel Xeon).", "Together these used 17 vCPU-minutes."]}}